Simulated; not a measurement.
{"property": "capture of carriers at a defect's level", "host": "monoclinic HfO₂", "formula": "HfO2", "space_group": "P2_1/c", "defect": "N on a site of O next to Sr on a site of Hf", "symbol": "N_O–Sr_Hf", "level": "(-1/-2)", "lies_on": "site 2 of O's 2 kinds (3 Hf at a mean 2.08 Å in the crystal)", "method": "Every value is calculated by DFT, and not measured, in our plane-wave PAW DFT code. Each is under its method's name: the screened hybrid HSE06; DD-r²SCAN, which is r²SCAN with a share of 1/ε∞ = 0.22 of unscreened exact exchange; the middle-range hybrid HISS; or plain r²SCAN, whose gap is too narrow. The cell has 144 sites, on r²SCAN's lattice, with one mean-value k-point and smooth cutoffs centred on 510 eV (HSE06 and HISS) and 540 eV (DD-r²SCAN and r²SCAN). Each charge's start came from a search of many sites, shapes and spins in r²SCAN and HSE06, on an earlier build. HSE06 relaxed those starts. To find two states that a downhill path joins, one charge's structure is then given the other charge and relaxed. Each method relaxed both states at those spins, and followed each along the line through the minima, with closed shells kept unpolarised. Lower electronic states were searched for at both minima's structures, and not at the other points. The points take a looser SCF tolerance than the default, which moved a test's energy by under 0.2 meV. Where the carrier leaves its orbital on the defect, the difference of the two curves is extended as a straight line. Levels have Kumagai and Oba's correction (Phys. Rev. B 89, 195205), and count from that method's own band edges. The ions beyond the cell are added, as a second vibration that a point charge displaces, to the relaxation energies, Huang–Rhys factors, light, barriers and cross-sections. Cross-sections follow Alkauskas, Yan and Van de Walle (Phys. Rev. B 90, 075202), on each method's anharmonic curves. All take HSE06's electron–phonon coupling with the bands within 26 meV of the edge, uncorrected for the cell's charge, and a point charge's Sommerfeld factor at HSE06's harmonic mean mass. That analysis is by our own code. There is no spin–orbit coupling, dispersion term, vibrational entropy or narrowing of the gap by vibrations.", "lab_check": {"result": "This kind missed most of the marks that were set before it was compared with measurements. Only its levels passed. The figures are HSE06's, mostly for Si, Ge and GaN, and no gate oxide or silicon nitride was checked.", "levels": "Passed in HSE06 and DD-r²SCAN, and missed in the other two. 55 of 57 were found, and missed by 0.13 eV on average (10% of the gap), and by up to 0.67. DD-r²SCAN's missed by 0.13, HISS's by 0.18 and r²SCAN's by 0.28. Differences within a host missed by 0.14 eV, which is 90% of their mean size, though those over 0.2 eV had the right sign in 93% of pairs. The only three in oxides (Ga₂O₃ and ZnO) were all about 0.4 eV too shallow (34 to 71% of their depth). HSE06's gaps of GaN and AlN are 8% too narrow, and the other hybrids' 5 to 16% too wide. Oxides' gaps may be further off.", "relaxation_energies": "Missed. 20 were too large by 0.17 eV on average (53% of the measured mean), as an offset and not a factor, and the other hybrids' were larger still. In GaN about 0.07 eV of that comes from how the measured ones are defined. Changes within a host were good to 28%, and those over 0.1 eV had the right sign in 96% of pairs. Ten phonon energies were 37% too low, largely as they leave out the ions beyond the cell.", "light": "Missed. All 16 energies were too low, by 0.45 eV on average (17%; DD-r²SCAN's missed by 12% and HISS's by 11%) and by up to 1.3 in ZnO, though changes over 0.2 eV within a host all had the right sign. Ten widths in GaN were within 11% on average, but their order was unreliable.", "cross_sections": "Missed badly. 30 of 44 got a value. The 16 that release under three times their relaxation energy were off by a median factor of 10, and by up to 10⁵. The other 14 were off by a median factor of about 6,000, and by up to 10¹⁰ or more, nearly all too low, as were all 7 at attractive centres.", "barriers": "Missed. The cross-sections' own had a value for only 11, which missed by 0.02 eV on average, or as much as their size. Of the 16 classical barriers on the curves, 8 were under 0.1 eV, and the rest were 0.12 to 2.3 eV. So a high barrier or a small cross-section here doesn't show that the real capture is slow."}, "known_error": "A random sample, of 69 levels of 25 defects, was repeated in HSE06 in a cell about twice as large, at one k-point. In gaps over 2 eV the levels moved by 0.3% of the gap on average, the relaxation energies by 1.5% of their mean and the barriers by 5% of theirs. In narrower gaps those were 1.3%, 7% and 27%, the last mostly in a few cases. Cross-sections typically moved under twofold, but at worst by over 10⁵ (in Ge). By the later, fuller set of those repeats, about one in nine distances between the minima, and one in seven Huang–Rhys factors, moved by 10% or more. Searching 26 crossings in all coordinates changed their barriers by about 20% of their mean, and lowered 5 by over 0.1 eV. In a small cell, VASP's HSE06 repeated 172 sums of the two relaxation energies to 0.3% of their mean in the wider gaps, and to 0.5% in the narrower. In one more it ended in another electronic state, and was 55% higher. A barrier that rests on an extended curve is rough. Searching 61 defects again, with three times the random moves, found a lower state at 7 of their 183 stable charges (4%).", "definitions": "Q is the mass-weighted distance along the straight line from the higher charge's minimum (x = 0) to the lower's (x = 1). A charge's relaxation energy is its energy at the other's structure above its own minimum. Its phonon energy is from the cell's curvature along Q about that minimum, and its Huang–Rhys factor counts the phonons in its relaxation. A barrier on the curves is the least classical energy at which the two states meet, with the carrier at its band's edge. Tunnelling or a crossing off the line can make a real activation energy far lower, and a repulsive centre's field adds to it. Marcus's is (released − λ)²/4λ, for the mean relaxation energy λ, where the two are within twofold. A capture is inverted if it releases more than the final charge's relaxation energy. Light's energies are vertical ones, between the level and that band's edge. They're given where they lie in the gap and both charges keep the carrier on the defect, and don't show that it glows. A width is at half height, for a Gaussian. It takes one vibration along the line for all those in the cell, and so is narrower than they would give wherever soft and stiff ones both take part. A cross-section is for direct capture by many phonons alone, into one final structure, and is the coefficient over √(3kT/m), with the density-of-states mass. It leaves out capture through excited or hydrogen-like states, other vibrations, Auger capture and light, so a real one can be far larger. The carrier is taken to be in its band, though many oxides trap holes by themselves. A host's atom between the sites, with an empty site beside it, has sometimes just swung aside by about 1 Å, with its bonds whole. A small v is a vacancy.", "notes_with_values_in_HSE06_unless_they_name_another_method": ["In this host HSE06 traps a hole with no defect, about 0.11 eV from its band's edge. So a defect binds one only by as much as its level is deeper than that.", "Some of these results are doubtful; see the notes after them."], "band_gap_eV": {"HSE06": 5.72, "DD-r²SCAN": 6.58, "HISS": 6.58, "r²SCAN": 4.59}, "level_above_valence_band_eV": {"HSE06": 3.0, "DD-r²SCAN": 3.28, "HISS": 3.53, "r²SCAN": 2.05}, "distance_between_the_minima_u½Å": {"HSE06": 5.83, "DD-r²SCAN": 5.84, "HISS": 5.9, "r²SCAN": 5.81}, "longest_move_of_an_atom_Å": {"HSE06": 0.64, "DD-r²SCAN": 0.64, "HISS": 0.66, "r²SCAN": 0.6}, "part_of_each_relaxation_energy_from_ions_beyond_the_cell_eV": 0.28, "states": [{"charge": -1, "net_spin_μB": 0, "structure_in_HSE06": "One N lies between the sites, with 1 O at 1.51 Å, 3 Hf at 2.05 to 2.56 Å and 1 Sr at 2.71 Å. One Sr lies 0.38 Å from a 7-fold site of Hf, with 6 O at 2.26 to 2.62 Å and 1 N at 2.71 Å. A 3-fold site of O is empty, 1.09 Å from the N and 1.69 Å from the Sr. Those two atoms are 2.71 Å apart.", "relaxation_energy_eV": {"HSE06": 2.49, "DD-r²SCAN": 2.57, "HISS": 2.76, "r²SCAN": 2.03}, "phonon_energy_meV": {"HSE06": 37, "DD-r²SCAN": 37, "HISS": 40, "r²SCAN": 34}, "Huang_Rhys_factor": {"HSE06": 63.0, "DD-r²SCAN": 65.0, "HISS": 65.0, "r²SCAN": 55.0}}, {"charge": -2, "net_spin_μB": 1, "structure_in_HSE06": "One N lies 0.53 Å from a 3-fold site of O, with 2 Hf at 2.01 to 2.09 Å, 1 O at 2.23 Å and 1 Sr at 2.34 Å. One Sr lies on a 7-fold site of Hf, with 6 O at 2.28 to 2.48 Å and 1 N at 2.34 Å. Those two atoms are 2.34 Å apart.", "relaxation_is_a_rough_one_from_an_extended_curve_in": "HSE06, DD-r²SCAN, HISS and r²SCAN", "relaxation_energy_eV": {"HSE06": 3.62, "DD-r²SCAN": 3.83, "HISS": 4.11, "r²SCAN": 3.36}, "phonon_energy_meV": {"HSE06": 27, "DD-r²SCAN": 28, "HISS": 29, "r²SCAN": 26}, "Huang_Rhys_factor": {"HSE06": 130.0, "DD-r²SCAN": 130.0, "HISS": 140.0, "r²SCAN": 120.0}}], "electron_capture": {"reaction": "N_O–Sr_Hf(-1) + e⁻ → N_O–Sr_Hf(-2)", "centre": "repulsive", "energy_released_eV": {"HSE06": 2.72, "DD-r²SCAN": 3.3, "HISS": 3.05, "r²SCAN": 2.53}, "barrier_rests_on_an_extended_curve_in": "HSE06, DD-r²SCAN, HISS and r²SCAN", "barrier_on_the_curves_eV": {"HSE06": 0.07, "DD-r²SCAN": 0.02, "HISS": 0.09, "r²SCAN": 0.06}, "Marcus's_barrier_eV": {"HSE06": 0.01, "DD-r²SCAN": 0.0, "HISS": 0.01, "r²SCAN": 0.0}, "absorbed_light_that_frees_the_carrier_eV": {"HSE06": 5.21, "DD-r²SCAN": 5.87, "HISS": 5.81, "r²SCAN": 4.56}, "direct_multiphonon_cross_section_at_300_K_cm²": {"HSE06": 9.9e-18, "DD-r²SCAN": 6e-17, "HISS": 5.9e-18, "r²SCAN": 1.4e-17}, "its_range_among_the_hybrids_in_decades": 1.0, "in_HSE06": {"coupling_eV_per_u½Å": 0.017, "coupling_taken_at": "N_O–Sr_Hf(-2)", "Sommerfeld_factor_at_300_K": 0.009, "coefficient_at_300_K_cm³_per_s": 9.3e-11, "cross_section_cm²": {"150 K": 9e-19, "450 K": 3.1e-17}, "its_activation_energy_near_300_K_eV": 0.08}}, "hole_capture": {"reaction": "N_O–Sr_Hf(-2) + h⁺ → N_O–Sr_Hf(-1)", "centre": "attractive", "energy_released_eV": {"HSE06": 3.0, "DD-r²SCAN": 3.28, "HISS": 3.53, "r²SCAN": 2.05}, "barrier_on_the_curves_eV": {"HSE06": 0.09, "r²SCAN": 0.0}, "Marcus's_barrier_eV": {"HSE06": 0.0, "DD-r²SCAN": 0.0, "HISS": 0.0, "r²SCAN": 0.04}, "emitted_light_eV": {"HSE06": 0.51, "DD-r²SCAN": 0.71, "HISS": 0.77}, "its_width_at_0_K_eV": {"DD-r²SCAN": 0.49, "HISS": 0.49}, "doubts_on_the_cross_section": "In HSE06, DD-r²SCAN and HISS the curves cross close to the minimum at which the coupling was taken, where a coupling that is linear in the move vanishes, so the cross-section may be off tenfold or more, mostly by being too small. An attractive centre often captures much faster through its hydrogen-like states.", "direct_multiphonon_cross_section_at_300_K_cm²": {"HSE06": 8.7e-15, "DD-r²SCAN": 2.3e-15, "HISS": 8.7e-16}, "its_range_among_the_hybrids_in_decades": 1.0, "in_HSE06": {"coupling_eV_per_u½Å": 0.043, "coupling_taken_at": "N_O–Sr_Hf(-2)", "Sommerfeld_factor_at_300_K": 30.0, "coefficient_at_300_K_cm³_per_s": 5.7e-08, "cross_section_cm²": {"150 K": 7.6e-15, "450 K": 1.1e-14}, "its_activation_energy_near_300_K_eV": 0.01}}, "agreement_between_methods": {"the_level_lies": {"in the gap's upper half": "HSE06 and HISS", "in the gap's lower half": "DD-r²SCAN and r²SCAN"}, "the_lower_barrier_on_the_curves_is": {"neither, within 0.05 eV or both too high": "HSE06", "the electron's": "DD-r²SCAN and HISS", "the hole's": "r²SCAN"}, "the_electron's_capture_is": {"not inverted": "HSE06, DD-r²SCAN, HISS and r²SCAN"}, "the_hole's_capture_is": {"inverted": "HSE06, DD-r²SCAN, HISS and r²SCAN"}, "range_of_λ_among_the_hybrids_as_percent_of_its_mean": 12}, "atoms_in_HSE06": {"orbital_that_takes_the_carrier": "By Löwdin's projections at x = 0.5 and one k-point, which can make like atoms differ, it has 53% on N1 (mostly p) and 28% on O1 (mostly p), and 1% on the half of the atoms that is furthest from the defect.", "bonds_and_near_distances_that_change_most_Å_from_-1_to_-2": ["O1–N1 1.510 → 2.235", "O9–Sr1 3.248 → 3.670", "Hf3–N1 2.556 → 2.953", "N1–Sr1 2.713 → 2.338", "Hf1–O1 2.663 → 2.379", "O8–Sr1 2.623 → 2.465"], "columns": "atom | place at x = 0, in Å from the defect's middle | move to x = 1, in Å | moments at x = 0 and 1, in μB | Bader charges likewise", "nearest_atoms": ["N1 | -1.19 -0.32 -0.27 | 0.55 0.20 0.26 | 0.00 0.66 | -1.02 -1.31", "Sr1 | 1.31 0.58 0.30 | 0.22 0.12 -0.03 | 0.00 0.07 | 1.61 1.57", "O1 | -2.44 -0.59 -1.05 | -0.10 -0.15 0.06 | 0.00 0.15 | -1.00 -1.34", "Hf1 | -1.31 -2.00 0.90 | -0.03 0.15 -0.17 | 0.00 0.03 | 2.69 2.68", "Hf2 | -0.84 0.46 -2.17 | -0.01 -0.04 0.16 | 0.00 0.03 | 2.68 2.69", "O2 | 0.38 2.52 0.99 | 0.05 0.05 -0.01 | 0.00 0.00 | -1.35 -1.34", "O3 | 2.39 -0.81 1.81 | -0.01 -0.01 0.01 | 0.00 0.00 | -1.40 -1.40", "O4 | 0.81 1.46 -1.87 | 0.01 0.01 -0.03 | 0.00 0.00 | -1.35 -1.35", "O5 | 2.79 -0.87 -1.00 | 0.04 -0.01 -0.02 | 0.00 0.00 | -1.40 -1.40", "Hf3 | -3.40 0.84 0.25 | -0.03 -0.04 -0.03 | 0.00 0.00 | 2.76 2.77", "O6 | 2.77 1.91 1.97 | 0.05 0.03 0.02 | 0.00 0.00 | -1.40 -1.41", "O7 | -1.98 2.08 -0.81 | -0.02 -0.05 0.01 | 0.00 0.00 | -1.40 -1.41", "O8 | 3.23 1.97 -0.83 | 0.06 0.04 -0.03 | 0.00 0.01 | -1.40 -1.41", "O9 | -0.44 -1.03 2.50 | -0.12 -0.15 0.11 | 0.00 0.01 | -1.38 -1.37", "Hf4 | -3.09 -2.25 -2.40 | -0.01 0.04 0.03 | 0.00 0.01 | 2.76 2.76"]}, "curves_in_HSE06": {"columns": "x | Q in u½Å | the cell's energy in eV above its own minimum, of N_O–Sr_Hf(-1) | of N_O–Sr_Hf(-2). Brackets mark a point that the curve leaves out, as one charge's electrons are changing their state there or before it, and a dash one that wasn't obtained.", "points": ["-0.52 | -3.01 | 2.663 | –", "-0.41 | -2.39 | 1.454 | –", "-0.29 | -1.71 | 0.643 | (3.703)", "-0.18 | -1.08 | 0.223 | (3.283)", "0.00 | 0.00 | 0.000 | (3.012)", "0.17 | 0.97 | 0.125 | 2.332", "0.33 | 1.94 | 0.425 | 1.470", "0.50 | 2.92 | 0.823 | 0.797", "0.67 | 3.89 | 1.271 | 0.343", "0.83 | 4.86 | 1.739 | 0.084", "1.00 | 5.83 | 2.209 | 0.000", "1.21 | 7.08 | 2.778 | 0.139", "1.45 | 8.43 | (3.421) | 0.601", "1.68 | 9.79 | – | 1.408", "1.91 | 11.17 | – | 2.643"]}, "host_crystal": {"primitive_cell_Å": ["5.1136 0.0000 -0.0068", "0.0000 5.1816 0.0000", "-0.8647 0.0000 5.2237"], "supercell_matrix": [[-1, 2, -1], [1, 2, 1], [2, -1, -1]], "nearest_image_Å": 12.4, "means_over_directions_in_r²SCAN": {"optical_permittivity": 4.55, "static_permittivity": 17.6, "mean_longitudinal_optical_phonon_meV": 83}, "masses_of_one_band_and_valley_in_HSE06": {"electron": {"density_of_states": 1.6, "harmonic_mean": 1.3}, "hole": {"density_of_states": 3.1, "harmonic_mean": 2.7}}}, "notes_on_the_results": {"notes_with_values_in_HSE06_unless_they_name_another_method": ["In N_O–Sr_Hf(-1), N has left its site.", "At the other charge's structure N_O–Sr_Hf(-1) has a lower electronic state than the one whose values are given: by 0.35 eV in HSE06 (net spin 0 μB), 0.56 eV in DD-r²SCAN (net spin 0 μB), 0.53 eV in HISS (net spin 0 μB) and 0.45 eV in r²SCAN (net spin 2 μB).", "This N_O–Sr_Hf(-2) lies 0.23 eV above the lowest that was found at that charge, which lies on site 1 of O's 2 kinds (4 Hf at a mean 2.20 Å in the crystal). The level between the two charges' lowest states, which needs a change of site, is at 2.77 eV from the valence band's edge.", "N_O–Sr_Hf(-2) is never the lowest charge (a negative U), by at least 0.09 eV: -1 and -3 are equal at 2.69 eV from the valence band's edge, though their lowest states and its own aren't all on one kind of site.", "In HSE06, DD-r²SCAN, HISS and r²SCAN an atom moves by over 0.6 Å, so one straight vibration describes the change only roughly."]}, "run_times": ["HSE06 relaxation and search for lower electronic states in our DFT code, 4 runs (144 atoms): 34 to 45 s each on one H100.", "HSE06 in our DFT code: both charges' relaxations, the points of both curves, and the searches for lower electronic states (144 atoms): 305 s on one H100.", "HSE06 relaxation of the perfect supercell, and band edges in the primitive cell, in our DFT code (144 atoms): 19 s on one H200.", "HSE06 electron–phonon couplings with the band edges in our DFT code (144 atoms): 126 s on one H100.", "DD-r²SCAN in our DFT code: both charges' relaxations, the points of both curves, and the searches for lower electronic states (144 atoms): 359 s on one H100.", "DD-r²SCAN relaxation of the perfect supercell, and band edges in the primitive cell, in our DFT code (144 atoms): 17 s on one H200.", "HISS in our DFT code: both charges' relaxations, the points of both curves, and the searches for lower electronic states (144 atoms): 492 s on one H100.", "HISS relaxation of the perfect supercell, and band edges in the primitive cell, in our DFT code (144 atoms): 49 s on one H200.", "r²SCAN in our DFT code: both charges' relaxations, the points of both curves, and the searches for lower electronic states (144 atoms): 1,517 s on 32 vCPUs (AMD EPYC 9755).", "r²SCAN relaxation of the perfect supercell, and band edges in the primitive cell, in our DFT code (144 atoms): 20 s on 32 vCPUs (AMD EPYC)."]}